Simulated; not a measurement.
{"formula": "Ta2VTe2Se4", "space_group": "P3m1", "property": "plasma frequency and Fermi velocity", "method": {"name": "r²SCAN+rVV10", "program": "The DFT code and BoltzTraP2 26.3.1", "known_error": "In our tests on 28 metals, its plasma frequencies missed the measured ones by 13% in the median and were mostly too high, most of all in the magnets Fe and FeSn, at 1.7 and 2.6 times the measured."}, "notes": ["BoltzTraP2 interpolated the bands from 314 irreducible k-points. The sums over the Fermi surface are at 300 K, without spin–orbit coupling. The plasma frequency is Drude's, unscreened. All electrons are taken to have one mean free path λ, which isn't calculated. Correlations that make electrons heavier are left out.", "These are the figures of the magnetic order that is given, and can change much with that order.", "The remaining notes are on the crystal's structure and ground state.", "Without a U, r²SCAN+rVV10 can turn an insulating sulfide or selenide with moments into a metal, as r²SCAN did GaV₄S₈ in our tests, though most such metals had no gap in HSE06 either.", "r²SCAN+rVV10 can give a metal moments that are too large, or that the real one lacks, and can choose the wrong order."], "caution": "The crystal's structure or ground state is in some doubt; see the notes after the results.", "structure": {"cell": {"a": 3.493, "c": 20.625}, "sites": [["Ta", "1a", 0, 0, 0], ["Ta", "1b", "1/3", "2/3", 0.3143], ["V", "1a", 0, 0, 0.6427], ["Te", "1b", "1/3", "2/3", 0.557], ["Te", "1b", "1/3", "2/3", 0.7285], ["Se", "1a", 0, 0, 0.2342], ["Se", "1a", 0, 0, 0.3945], ["Se", "1b", "1/3", "2/3", 0.0801], ["Se", "1b", "1/3", "2/3", 0.9197]], "relaxed_in": "r²SCAN+rVV10", "starting_structure": "a calculated one from the Alexandria database"}, "values": {"plasma_frequency_eV": 1.51, "rms_fermi_velocity_1e5_m_per_s": 2.53, "resistivity_times_mean_free_path_1e-16_ohm_m2": 60.2, "lowest_plasma_frequency_eV": 0.25, "highest_plasma_frequency_eV": 1.84, "resistivity_times_mean_free_path_along_best_axis_1e-16_ohm_m2": 40.7, "resistivity_times_mean_free_path_along_worst_axis_1e-16_ohm_m2": null, "spin_polarisation_of_current_percent": -3}, "ground_state": {"method": "r²SCAN+rVV10", "program": "dft", "energy_above_hull_meV_per_atom": 73, "magnetic_order": "ferromagnetic", "kind_of_order_is_decided_in_this_method": false}, "notes_on_the_results": {"notes": ["The plasma frequency is 1.84 eV in the ab plane and 0.25 along c, with a root mean square of 1.51.", "The resistivity times λ is 40.7 × 10⁻¹⁶ Ω m² in the ab plane and 1500 along c, with a harmonic mean of 60.2. A product of over 999 isn't given as a value, since it is only rough, and the k-mesh's noise can make it far too low.", "The mean plasma frequency is 1.05 eV for the majority spin and 1.08 eV for the minority spin, which add in squares. In these sums the two spins have 0.08 and 0.25 states per eV and atom, with root-mean-square velocities of 3.68 and 2.07 × 10⁵ m/s. With one relaxation time, the current's spin polarisation is 3%, in favour of the minority spin.", "The remaining notes are on the crystal's structure and ground state.", "The magnetic order is undecided, since the lowest states are too close to rank with confidence."]}, "run_times": {"this_property": ["r²SCAN+rVV10 single point with band energies, 5 runs (9 atoms, 450 k-points, spin-polarised): from 60 s (bands at 48 k-points) to 80 s (bands at 320 k-points) on 16 vCPUs (AMD EPYC), summing to 6.0 min.", "BoltzTraP2, band interpolation and Boltzmann transport, 3 runs (9 atoms): from 3 s (11 bands, 48 irreducible k-points) to 5 s (11 bands, 314 irreducible k-points) on 4 vCPUs (AMD EPYC), summing to 11 s.", "Together these used 97 vCPU-minutes."]}}